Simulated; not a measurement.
{"formula": "C16H14CoN2O5", "space_group": "P-1", "property": "electric field gradients and quadrupole couplings", "method": {"name": "r²SCAN+rVV10", "program": "dft", "known_error": "In our tests on 74 crystals, none a known magnet or with a U, 83 quadrupole couplings lay typically 10% from the measured ones, but small ones can be far off, and in four salts with nearly degenerate d orbitals Fe's Mössbauer splittings were mostly 1.6 to 3 times too large."}, "notes": ["The gradients are for atoms at rest. Vzz is the tensor's principal value of largest size. A coupling is the size of eQVzz/h, for the isotope's tabulated quadrupole moment Q (Stone, IAEA, INDC(NDS)-0833, 2021). A site's number counts its element's sites in the structure's order.", "The gradients are those of the magnetic state, whose order, uneven filling of the orbitals or slight distortion can give a site a gradient or an asymmetry that the structure's symmetry forbids. Where it makes a site's atoms differ, the largest is given. An NQR line leaves out the hyperfine field of that order, which would split it.", "Our tests had no ²H, and no ¹⁴N in a molecule. Where water or a CH₃, NH₃ or NH₄ group turns, a measured coupling is an average, and can be far smaller.", "The remaining notes are on the crystal's structure and ground state.", "Without a U, the gap in r²SCAN+rVV10 of a compound with moments on an open d shell can be several times too narrow.", "r²SCAN+rVV10 can choose the wrong magnetic order, or give one to a crystal that really has none."], "caution": "Some of these results are doubtful; see the notes after them.", "values": {"sites": {"N1": {"Vzz_1e21_V_per_m2": -7.1, "asymmetry": 0.11, "isotope": "14N", "quadrupole_coupling_size_MHz": 3.51, "highest_NQR_line_MHz": 2.72}, "N2": {"Vzz_1e21_V_per_m2": -7.01, "asymmetry": 0.08, "isotope": "14N", "quadrupole_coupling_size_MHz": 3.47, "highest_NQR_line_MHz": 2.67}, "H1": {"Vzz_1e21_V_per_m2": 2.83, "asymmetry": 0.06, "isotope": "2H", "quadrupole_coupling_size_MHz": 0.195, "highest_NQR_line_MHz": 0.149}, "H2": {"Vzz_1e21_V_per_m2": 2.67, "asymmetry": 0.01, "isotope": "2H", "quadrupole_coupling_size_MHz": 0.184, "highest_NQR_line_MHz": 0.139}, "H3": {"Vzz_1e21_V_per_m2": 3.02, "asymmetry": 0.08, "isotope": "2H", "quadrupole_coupling_size_MHz": 0.209, "highest_NQR_line_MHz": 0.161}, "H4": {"Vzz_1e21_V_per_m2": 2.88, "asymmetry": 0.05, "isotope": "2H", "quadrupole_coupling_size_MHz": 0.199, "highest_NQR_line_MHz": 0.152}, "H5": {"Vzz_1e21_V_per_m2": 2.72, "asymmetry": 0.04, "isotope": "2H", "quadrupole_coupling_size_MHz": 0.188, "highest_NQR_line_MHz": 0.143}, "H6": {"Vzz_1e21_V_per_m2": 2.76, "asymmetry": 0.08, "isotope": "2H", "quadrupole_coupling_size_MHz": 0.19, "highest_NQR_line_MHz": 0.147}, "H7": {"Vzz_1e21_V_per_m2": 2.75, "asymmetry": 0.05, "isotope": "2H", "quadrupole_coupling_size_MHz": 0.19, "highest_NQR_line_MHz": 0.145}, "H8": {"Vzz_1e21_V_per_m2": 2.84, "asymmetry": 0.05, "isotope": "2H", "quadrupole_coupling_size_MHz": 0.196, "highest_NQR_line_MHz": 0.15}, "H9": {"Vzz_1e21_V_per_m2": 2.83, "asymmetry": 0.06, "isotope": "2H", "quadrupole_coupling_size_MHz": 0.196, "highest_NQR_line_MHz": 0.15}, "H10": {"Vzz_1e21_V_per_m2": 2.67, "asymmetry": 0.04, "isotope": "2H", "quadrupole_coupling_size_MHz": 0.184, "highest_NQR_line_MHz": 0.14}, "H11": {"Vzz_1e21_V_per_m2": 2.81, "asymmetry": 0.07, "isotope": "2H", "quadrupole_coupling_size_MHz": 0.194, "highest_NQR_line_MHz": 0.149}, "H12": {"Vzz_1e21_V_per_m2": 2.64, "asymmetry": 0.1, "isotope": "2H", "quadrupole_coupling_size_MHz": 0.183, "highest_NQR_line_MHz": 0.142}, "H13": {"Vzz_1e21_V_per_m2": 2.84, "asymmetry": 0.04, "isotope": "2H", "quadrupole_coupling_size_MHz": 0.196, "highest_NQR_line_MHz": 0.149}, "H14": {"Vzz_1e21_V_per_m2": 2.82, "asymmetry": 0.07, "isotope": "2H", "quadrupole_coupling_size_MHz": 0.195, "highest_NQR_line_MHz": 0.15}, "Co": {"Vzz_1e21_V_per_m2": 12.3, "asymmetry": 0.41, "Vzz_axis": "at 60° to its shortest bond (to O)", "isotope": "59Co", "quadrupole_coupling_size_MHz": 124, "highest_NQR_line_MHz": 26.2}, "C1": {"Vzz_1e21_V_per_m2": 2.81, "asymmetry": 0.09}, "C2": {"Vzz_1e21_V_per_m2": 3.99, "asymmetry": 0.45}, "C3": {"Vzz_1e21_V_per_m2": 3.04, "asymmetry": 0.36}, "C4": {"Vzz_1e21_V_per_m2": -2.17, "asymmetry": 1.0}, "C5": {"Vzz_1e21_V_per_m2": -0.72, "asymmetry": 0.95}, "C6": {"Vzz_1e21_V_per_m2": 3.46, "asymmetry": 0.7}, "C7": {"Vzz_1e21_V_per_m2": 3.55, "asymmetry": 0.2}, "C8": {"Vzz_1e21_V_per_m2": 2.89, "asymmetry": 0.37}, "C9": {"Vzz_1e21_V_per_m2": -2.2, "asymmetry": 0.96}, "C10": {"Vzz_1e21_V_per_m2": 3.08, "asymmetry": 0.1}, "C11": {"Vzz_1e21_V_per_m2": 0.76, "asymmetry": 0.64}, "C12": {"Vzz_1e21_V_per_m2": 2.92, "asymmetry": 0.15}, "C13": {"Vzz_1e21_V_per_m2": 2.85, "asymmetry": 0.13}, "C14": {"Vzz_1e21_V_per_m2": 3.11, "asymmetry": 0.68}, "C15": {"Vzz_1e21_V_per_m2": 4.02, "asymmetry": 0.15}, "C16": {"Vzz_1e21_V_per_m2": 3.87, "asymmetry": 0.41}, "O1": {"Vzz_1e21_V_per_m2": -9.41, "asymmetry": 0.96, "isotope": "17O", "quadrupole_coupling_size_MHz": 5.83, "highest_NQR_line_MHz": 1.55}, "O2": {"Vzz_1e21_V_per_m2": -9.89, "asymmetry": 0.73, "isotope": "17O", "quadrupole_coupling_size_MHz": 6.12, "highest_NQR_line_MHz": 1.69}, "O3": {"Vzz_1e21_V_per_m2": -10.1, "asymmetry": 0.94, "isotope": "17O", "quadrupole_coupling_size_MHz": 6.25, "highest_NQR_line_MHz": 1.67}, "O4": {"Vzz_1e21_V_per_m2": 10.5, "asymmetry": 0.99, "isotope": "17O", "quadrupole_coupling_size_MHz": 6.48, "highest_NQR_line_MHz": 1.72}, "O5": {"Vzz_1e21_V_per_m2": -12.9, "asymmetry": 0.39, "isotope": "17O", "quadrupole_coupling_size_MHz": 7.95, "highest_NQR_line_MHz": 2.32}}}, "structure": {"cell": {"a": 7.391, "b": 10.174, "c": 10.158, "alpha": 97.11, "beta": 106.31, "gamma": 100.75}, "sites": [["N", "2i", 0.0169, 0.3139, 0.1402], ["N", "2i", 0.3935, 0.3935, 0.2798], ["H", "2i", 0.0176, 0.238, 0.801], ["H", "2i", 0.0875, 0.0955, 0.589], ["H", "2i", 0.1762, 0.0991, 0.9536], ["H", "2i", 0.1688, 0.4094, 0.5323], ["H", "2i", 0.2043, 0.8756, 0.5368], ["H", "2i", 0.2257, 0.8381, 0.9655], ["H", "2i", 0.2612, 0.1265, 0.756], ["H", "2i", 0.3098, 0.4292, 0.9316], ["H", "2i", 0.3272, 0.8352, 0.3346], ["H", "2i", 0.3612, 0.0274, 0.5395], ["H", "2i", 0.3434, 0.6521, 0.6401], ["H", "2i", 0.3875, 0.1146, 0.0589], ["H", "2i", 0.3529, 0.2303, 0.5535], ["H", "2i", 0.4453, 0.6823, 0.0147], ["Co", "2i", 0.2172, 0.1979, 0.2123], ["C", "2i", 0.0218, 0.4533, 0.8343], ["C", "2i", 0.028, 0.9535, 0.7146], ["C", "2i", 0.0687, 0.6872, 0.2201], ["C", "2i", 0.0908, 0.4491, 0.1877], ["C", "2i", 0.1709, 0.0467, 0.6677], ["C", "2i", 0.1701, 0.7291, 0.9304], ["C", "2i", 0.2196, 0.5018, 0.9109], ["C", "2i", 0.2606, 0.7279, 0.2944], ["C", "2i", 0.2929, 0.4919, 0.2631], ["C", "2i", 0.2935, 0.6397, 0.9581], ["C", "2i", 0.295, 0.9706, 0.6054], ["C", "2i", 0.3216, 0.4347, 0.5913], ["C", "2i", 0.3781, 0.6312, 0.3181], ["C", "2i", 0.4184, 0.57, 0.6508], ["C", "2i", 0.4236, 0.3342, 0.605], ["C", "2i", 0.451, 0.9318, 0.7161], ["O", "2i", 0.0079, 0.0082, 0.1729], ["O", "2i", 0.0613, 0.1618, 0.3591], ["O", "2i", 0.2843, 0.1652, 0.0262], ["O", "2i", 0.4226, 0.1147, 0.3265], ["O", "2i", 0.4452, 0.9454, 0.8388]], "relaxed_in": "r²SCAN+rVV10", "starting_structure": "a measured one from the Crystallography Open Database"}, "ground_state": {"method": "r²SCAN+rVV10", "program": "dft", "energy_above_hull_meV_per_atom": 154, "magnetic_order": "antiferromagnetic", "kind_of_order_is_decided_in_this_method": false}, "notes_on_the_results": {"notes": ["By Löwdin's projections, Co's d orbitals hold 7.24 electrons, and dxy + dx²−y² − (dxz + dyz)/2 − dz² is +0.38, with z along the axis of Vzz. These counts move charge from anions to cations, so they compare only between sites with like neighbours, and to about 0.03 electron. A positive imbalance makes Vzz more positive, but uneven p orbitals, which aren't counted, often outweigh it.", "Where the asymmetry is near 1, Vzz's sign and axis say little.", "The remaining notes are on the crystal's structure and ground state.", "Its volume ends 6% smaller than in the measured structure from which it began. The calculation leaves out thermal and zero-point expansion.", "The magnetic order is undecided, since the lowest states are too close to rank with confidence."]}, "run_times": {"this_property": ["r²SCAN+rVV10 single point with electric field gradients (76 atoms, 60 k-points, spin-polarised): 4.0 min on 16 vCPUs (AMD EPYC).", "r²SCAN+rVV10 single point (76 atoms, 60 k-points, spin-polarised): 4.9 min on 16 vCPUs (AMD EPYC).", "Together these used 2.4 vCPU-hours."]}}